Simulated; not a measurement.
{"formula": "MnS2", "space_group": "C2/m", "property": "effective masses", "method": {"name": "r²SCAN+rVV10 without spin–orbit coupling or phonons, as the bare bands' conductivity masses, averaged over each edge's carriers at 300 K", "program": "The DFT code and BoltzTraP2 26.3.1", "known_error": "We have no test on magnets, whose masses depend strongly on the functional."}, "notes": ["The layers lie in the bc plane.", "A carrier's mass is the harmonic mean over directions.", "The distance to the next band is the least at one k-point, among the states within 0.1 eV of the edge.", "The moments are held in their order, which a real crystal may have lost at 300 K. Another order, even of nearly the same energy, can halve or double a heavy mass.", "The remaining notes are on the crystal's structure and ground state.", "Without a U, the gap in r²SCAN+rVV10 of a compound with moments on an open d shell can be several times too narrow.", "r²SCAN+rVV10 can choose the wrong magnetic order, or give one to a crystal that really has none."], "caution": "Some of these results are doubtful; see the notes after them.", "structure": {"cell": {"a": 11.712, "b": 3.341, "c": 5.745, "beta": 99.41}, "sites": [["Mn", "4i", 0.2505, 0, 0.246], ["S", "4i", 0.1334, 0, 0.8766], ["S", "4i", 0.3624, 0, 0.6218]], "relaxed_in": "r²SCAN+rVV10", "starting_structure": "a calculated one from the Materials Project"}, "values": {"electron_mass_mₑ": 1.1, "electron_masses_by_direction_mₑ": {"along b": 0.55, "at 15° from c": 1.5, "at 15° from the normal to the bc plane": 7.0}, "electron_mass_within_layers_mₑ": 0.81, "electron_density_of_states_mass_mₑ": 4.2, "effective_density_of_conduction_states_at_300_K_per_cm3": 2.2e+20, "distance_to_the_next_conduction_band_of_its_spin_eV": 0.09, "hole_mass_mₑ": 0.56, "hole_masses_by_direction_mₑ": {"at 2° from c": 0.29, "along b": 0.58, "at 2° from the normal to the bc plane": 5.6}, "hole_mass_within_layers_mₑ": 0.39, "hole_density_of_states_mass_mₑ": 0.97, "effective_density_of_valence_states_at_300_K_per_cm3": 2.4e+19, "distance_to_the_next_valence_band_of_its_spin_eV": 0.0}, "ground_state": {"method": "r²SCAN+rVV10", "program": "dft", "energy_above_hull_meV_per_atom": 0, "magnetic_order": "antiferromagnetic"}, "notes_on_the_results": {"notes": ["The real crystal may be a metal, without these band edges.", "The magnetic cell is twice as large as the crystal's primitive cell. That folds the bands, so the next band can be the same one, brought from another wavevector.", "The remaining notes are on the crystal's structure and ground state.", "The crystal's structure is within 0.1 Å of space group R-3m.", "The crystal's relaxation began in space group R-3m with 3 atoms in the primitive cell, and didn't keep that symmetry."]}, "run_times": {"this_property": ["r²SCAN+rVV10 single point with band energies, 6 runs (12 atoms, 256 k-points, spin-polarised): from 16 s (bands at 1 k-point) to 39 s (bands at 320 k-points) on 16 vCPUs, summing to 2.8 min.", "BoltzTraP2, band interpolation and Boltzmann transport (12 atoms, 14 bands, 572 irreducible k-points): 10 s on 4 vCPUs (Intel Xeon).", "Together these used 45 vCPU-minutes."]}}